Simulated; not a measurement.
{"formula": "TlMnCl3", "space_group": "Pm-3m", "property": "magnetic ground state among collinear orders", "method": {"name": "r²SCAN+U+rVV10 (U = 1.7 eV on Mn)", "program": "dft", "known_error": "On oxides and halides with a U in our tests, it told rightly whether a magnet has a net moment or is an antiferromagnet in 158 of 184, missed measured ordered moments by 0.3 μB on average, and gave an order to 10 of 11 that really have none. Its competing phases and elements may have used one too. Put on one zero, their energies agreed within 0.13 meV per atom in nine of ten, but about one magnetic run in fifty ended in another state."}, "notes": ["The moments are spins alone, and a site's is that within a sphere whose radius is about 0.4 of its atom's shortest bond.", "The values with spin–orbit coupling rest on a further run, with no atom moved and the spins started along c. All the others leave it out.", "A real form can lie above another if it is made at high pressure or temperature. DFT can also misrank two forms, as r²SCAN puts rutile above anatase, and hcp Co above bcc.", "In our tests on five chlorides and bromides, the gap in r²SCAN with a U was up to 1.5 eV too narrow.", "With spin–orbit coupling a gap in r²SCAN+U+rVV10 is usually too narrow, so it needn't be nearer the real one than the gap without."], "caution": "Some of these results are doubtful; see the notes after them.", "values": {"magnetic_order": "antiferromagnetic", "kind_of_order_is_decided_in_this_method": true, "net_moment_μB_per_formula_unit": 0.0, "site_moments_μB": {"Mn": [4.42, -4.42]}, "with_spin_orbit": {"sizes_of_spin_moments_μB": {"Mn": 4.42}}, "without_it_on_the_same_k_points": {"sizes_of_spin_moments_μB": {"Mn": 4.42}}, "list_of_orders": [{"order": "the ground state's order (spins opposed in all of the Mn–Mn pairs at 5.00 Å)", "energy_meV_per_magnetic_atom": -48}, {"order": "spins opposed in 2/3 of the Mn–Mn pairs at 5.00 Å", "energy_meV_per_magnetic_atom": -35}, {"order": "spins opposed in 1/3 of the Mn–Mn pairs at 5.00 Å", "energy_meV_per_magnetic_atom": -19.3}, {"order": "parallel spins", "energy_meV_per_magnetic_atom": 0}]}, "structure": {"cell": {"a": 4.989}, "sites": [["Tl", "1a", 0, 0, 0], ["Mn", "1b", 0.5, 0.5, 0.5], ["Cl", "3c", 0, 0.5, 0.5]], "relaxed_in": "r²SCAN+U+rVV10 (U = 1.7 eV on Mn)", "starting_structure": "a calculated one from the Materials Project"}, "ground_state": {"method": "r²SCAN+U+rVV10", "program": "dft", "energy_above_hull_meV_per_atom": 16}, "notes_on_the_results": {"notes": ["By their coarse meshes of k-points, the list's energies can be several meV off.", "The crystal lies 16 meV per atom above another structure of this formula, one from the Materials Project in space group Pnma.", "Spins are opposed in all of the Mn–Mn pairs at 4.99 Å and in none at 7.06 Å. The spins form alternating (111) layers, 2.9 Å apart. The pairs that Cl bridges at over 140° are Mn–Cl–Mn at 4.99 Å (180°), all opposed.", "This is the lowest state found from four collinear starts. The list's distances and energies, per Mn, are from rougher runs with fewer k-points, on the structure relaxed from parallel spins. With the two compared states relaxed and with the full k-points, this state lies 49 meV per Mn below parallel spins."]}}